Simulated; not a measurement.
{"film": "amorphous In–Zn oxide (In:Zn = 5:1)", "defect": "one added H", "series": "Added H atoms in amorphous In–Zn oxide (In:Zn = 5:1), from site to site", "method": "Plane-wave PAW DFT in our DFT code, at the one k-point (¼, ¼, ¼) and at the film's own fixed lattice. r²SCAN found the structures, with the middle of a smooth cutoff at 330 eV in the searches and then at 540 eV. HSE06, DD-PBE0 and HISS are single points at those structures, at 510 eV. DD-PBE0 has 1/ε∞ = 0.244 of exact exchange, by the film's calculated ε∞, and HISS is a double range-separated hybrid. An even number of electrons was relaxed without spin, and then tested for a lower magnetic state in r²SCAN, but in the hybrids only at saddles with a narrow gap. \"HSE06, relaxed\" is no single point, but has each structure converged again in HSE06. At each charge DFT relaxed starting structures about the site, and for a full shell that stayed there a learned potential proposed more. The lowest form at the site was taken, which needn't be the lowest in the cell. Where hops were searched, it then settled, step by step, into any lower minimum that it reaches with its electrons kept, either over less than 0.2 eV or, if that minimum is no hop away, by a way no higher than its lowest hop. Values are for the settled form unless they say otherwise. H was searched throughout one sphere, of radius 3.5 Å about an O, so its forms lie at different places. At +1 it's a hydroxyl. At −1 it was searched as H⁻ on metal, and separately as a hydroxyl beside two electrons that metals trap within 4.2 Å of the H, and a level takes the lower of those in each method unless it says otherwise. That second search mostly began by drawing two metals together as the O between them made way. It had no learned potential, hops or settling, so how fast its form arises is unknown, and charge 0 wasn't started from it. A hop moves an O or H by over 1.5 Å to another site, or changes what an H is bonded to. It keeps any trapped electrons at every minimum and saddle on its way, and in r²SCAN has a barrier back of at least 0.15 eV. Its barrier is r²SCAN's highest saddle over the start, with no zero-point energy or correction for images. Where it has several, those within 0.1 eV of that one were tested too, and some lower ones, as where its prefactor is large. Its rate adds the waiting time over any of them that lengthens the wait by a quarter or more in some method. An untested one may still be the slowest. A rate is along that one way, and counts no time in any minimum but the start. A hop's end may fall further. A single hop may be undone, so these aren't the activation energies of diffusion. Climbing-image nudged elastic bands (NEBs) ran towards the likeliest neighbouring minima. A saddle was sought at each hump, and any that converged was relaxed down both sides, until saddles, or NEBs with no hump, joined the two ends, or a few rounds had run. The lowest hops found are given, with each sort of end in turn. Rates are from harmonic transition-state theory with quantum modes and no thermal expansion, times Skodje and Truhlar's tunnelling factor for a parabolic barrier. A prefactor is one saddle's rate divided by exp(−barrier/kT), so it includes the zero-point energy, which the barrier leaves out. Every method's rate has r²SCAN's prefactor, in which any other mode within 15 cm⁻¹ of zero counts as 15. The modes are the whole cell's, at the lower cutoff. Structures and charges are r²SCAN's. In, Ga and Zn count as bonded to O within 2.65, 2.35 and 2.5 Å, and to H within 2.45, 2.2 and 2.25. A bond to O is broken or made if it passes that by 0.15 Å on both sides. Coordinates are in Å from the O, the vacant site, the H or the middle of two H.", "film's_making": "The film is modelled by 7 cubic, periodic and stoichiometric cells of 174 atoms, with no surface and no hydrogen of their own. A learned potential cooled each from a melt, at 30 K/ps from 1,900 to 700 K, at no pressure. Most compositions were cooled more slowly, but those like this one then tend to crystallise. 1 more of this film's cells was dropped for beginning to crystallise. r²SCAN relaxed the cells to zero pressure, though a cube keeps a shear stress of about 1 GPa, and aged them: it put a vacancy (neutral, and +2) or a proton at each O, or a hydride beside each metal atom, relaxed, undid that and relaxed again, and kept any form that was over 0.04 eV lower with no O–O or metal–metal bond. A wider search can still find lower ones. A sputtered or ALD film isn't made so, and its structure may differ.", "known_errors": "At 34 sites r²SCAN's search was repeated with twice the effort and another seed. Of their 50 lowest barriers, 37 stayed within 0.05 eV. The rest moved by a median of 24%, and three several-fold, mostly as the defect began in another form. At the full cutoff and with opposite finite differences, 12 hops' r²SCAN prefactors moved by 0.08 of a decade (root mean square; 20%), but the harmonic approximation itself wasn't tested. Converged again in cells eight times as large, in r²SCAN at the lower cutoff, 61 barriers moved by 0.10 eV (root mean square; 12% of their mean), and most where the defect rearranges the film widely. Nine more had saddles whose filled level lay over r²SCAN's conduction edge or within 0.3 eV of it, and at least four of those ionised. Even with their electrons kept at the defect, the nine fell by 25% on average (17% in HSE06 at those structures), and two by over 75%. At the same structures, 31 r²SCAN barriers differed in VASP by 0.05 eV (root mean square; 6%). Against the RPA at the same structures, 36 barriers of defects with H were on average 12% lower in r²SCAN, and 7 to 8% in HSE06 and DD-PBE0, while HISS's scattered by 12%. For 24 of bare vacancies, the root mean square difference was 5% in HSE06 and DD-PBE0, 10% in r²SCAN and 14% in HISS. ", "lab_check": "We found no measurement of single hops in a film, or of H⁻'s, so only H⁺'s long-range diffusion was tested. For H⁺ in crystalline In₂O₃, HSE06's diffusivity at 450 °C was 6 times the measured one, within our bar of 30 times, but its activation energy was 44% (0.21 eV) too high, which misses our bar of 25%. In amorphous InGaZnO₄, HSE06's diffusivity (a geometric mean of eight cells) was off from four measured ones by a factor of 12 (from the logarithms' root mean square), within the bar of 30, being about 12 times too low at 100 °C and 19 times too high at 400. Its activation energy was 54% (0.44 eV) over the slope through those four, which misses the bar of 25%, and the other methods' were 46 to 68% over. The search was widened after the first comparison, in which HSE06 had a factor of 14 and 61%. The four are from one study, by way of a later paper's figure, of films rich in H whose ratio we took to be 1:1:1, and don't lie on one line: deuterium's slope up to 200 °C is 0.89 eV, and H's from 300 °C is 1.29. In crystalline ZnO, where we set no bar as measured slopes disagree, HSE06's diffusivity at 300 °C was about 85 times two measured ones, which traps may lower. Models of films' anneals and transistors' drift that were built on like calculations have missed their tests against measurements.", "cell": {"atoms": "In60 Zn12 O102", "side_Å": 13.24, "film's_density_g/cm³": 6.63}, "site": "cell 5, site 156, an O that was chosen at random, apart from its cell's others", "charges": [{"charge": "+1", "start": {"hydrogen_is": "a hydroxyl", "hydrogen": [{"nearest_O_Å": 0.983, "next_O_Å": 1.95, "between_those_O_Å": 2.91, "nearest_O's_metals": "In at 2.15 Å (5 O), In at 2.23 Å (5 O), In at 2.44 Å (6 O)", "Bader_charge_e": 0.6}]}, "search": "13 relaxations at neighbouring places, 25 NEBs and 30 saddles", "hops": [{"hop": "the proton moves to another O", "saddles_on_the_way": 1, "H_moves_Å": [0.9], "film's_change": {"furthest_move": "In by 0.33 Å", "bonds_made": "1 In–O"}, "saddle": {"its_unstable_mode_moves_most": "H", "hydrogen": [{"nearest_O_Å": 1.232, "next_O_Å": 1.24, "between_those_O_Å": 2.47, "nearest_O's_metals": "In at 2.12 Å (5 O), In at 2.20 Å (5 O), In at 2.35 Å (6 O)", "Bader_charge_e": 0.61}], "atoms_within_3.5_Å_of_the_moving_H_xyz": "H 0.00 0.00 0.00; O 0.00 0.96 0.77; O -0.09 -0.98 -0.75; In -1.34 0.21 2.23; In 2.44 -0.72 -1.01; In -1.35 -0.39 -2.36; O 2.17 1.31 -1.36; In -1.55 -2.47 0.09; In -1.39 2.61 -0.15; O 2.37 -1.77 0.71; O -2.23 1.33 -1.60; In 1.54 2.46 1.27; O 0.20 -0.94 3.10; O -2.73 1.40 1.10; O -2.33 -1.51 1.73; O 0.52 3.40 -0.27; O -3.00 -1.36 -1.11", "imaginary_wavenumber_cm⁻¹": 979}, "end": {"hydrogen_is": "a hydroxyl", "hydrogen": [{"nearest_O_Å": 0.987, "next_O_Å": 1.92, "between_those_O_Å": 2.87, "nearest_O's_metals": "In at 2.14 Å (6 O), In at 2.33 Å (6 O), In at 2.64 Å (6 O)", "Bader_charge_e": 0.61}]}, "end_over_the_start_eV": {"r²SCAN": 0.03, "HSE06": 0.02, "DD-PBE0": 0.02, "HISS": -0.01, "HSE06, relaxed": 0.02}, "barrier_eV": {"r²SCAN": 0.24, "HSE06": 0.25, "DD-PBE0": 0.25, "HISS": 0.31, "HSE06, relaxed": 0.25}, "barrier's_range_across_methods": {"eV": 0.06, "percent_of_their_mean": 25}, "repeats": [{"method": "Exact exchange with RPA correlation in our DFT code, on r²SCAN's orbitals, with a screening cutoff of 200 eV and at the same k-point and structures. The program warns of so coarse a mesh, but in one InGaZnO₄ cell a 2×2×2 one moved a level and two barriers by under 0.01 eV (about 1% of a barrier).", "barrier_eV": 0.31}], "zero-point_change_eV": -0.12, "rates": {"100 °C": {"prefactor_THz": 230.0, "log10_of_the_rate_per_second": {"r²SCAN": 11.1, "HSE06": 11.0, "DD-PBE0": 11.0, "HISS": 10.2, "HSE06, relaxed": 11.0}, "range_in_decades": 0.9, "H's_rate_over_D's": 4.5}, "250 °C": {"prefactor_THz": 67.0, "log10_of_the_rate_per_second": {"r²SCAN": 11.5, "HSE06": 11.4, "DD-PBE0": 11.4, "HISS": 10.9, "HSE06, relaxed": 11.4}, "range_in_decades": 0.6, "H's_rate_over_D's": 2.9}, "400 °C": {"prefactor_THz": 36.0, "log10_of_the_rate_per_second": {"r²SCAN": 11.8, "HSE06": 11.7, "DD-PBE0": 11.7, "HISS": 11.3, "HSE06, relaxed": 11.7}, "range_in_decades": 0.5, "H's_rate_over_D's": 2.4}}}, {"hop": "the proton moves to another O", "saddles_on_the_way": 1, "H_moves_Å": [2.67], "film's_change": {"furthest_move": "In by 0.38 Å"}, "saddle": {"its_unstable_mode_moves_most": "H", "hydrogen": [{"nearest_O_Å": 1.196, "next_O_Å": 1.28, "between_those_O_Å": 2.46, "nearest_O's_metals": "In at 2.10 Å (5 O), In at 2.11 Å (4 O), In at 2.63 Å (5 O)", "Bader_charge_e": 0.61}], "atoms_within_3.5_Å_of_the_moving_H_xyz": "H 0.00 0.00 0.00; O 0.82 0.06 -0.87; O -0.71 0.01 1.06; In 0.68 1.49 1.78; O -0.34 2.40 0.18; In 1.39 -1.96 -0.70; In -2.22 1.51 0.16; O -0.90 -2.56 -0.73; In 0.31 0.87 -2.75; O 2.18 0.03 2.36; O -3.03 0.18 -1.27; In -2.08 -0.92 2.43; In -2.21 -1.57 -2.06; O 1.52 -2.93 1.06", "imaginary_wavenumber_cm⁻¹": 993}, "end": {"hydrogen_is": "a hydroxyl", "hydrogen": [{"nearest_O_Å": 1.011, "next_O_Å": 1.57, "between_those_O_Å": 2.59, "nearest_O's_metals": "In at 2.14 Å (6 O), In at 2.22 Å (6 O), In at 2.25 Å (5 O)", "Bader_charge_e": 0.62}]}, "end_over_the_start_eV": {"r²SCAN": 0.05, "HSE06": 0.04, "DD-PBE0": 0.04, "HISS": 0.07, "HSE06, relaxed": 0.04}, "barrier_eV": {"r²SCAN": 0.73, "HSE06": 0.82, "DD-PBE0": 0.82, "HISS": 0.97, "HSE06, relaxed": 0.83}, "barrier's_range_across_methods": {"eV": 0.24, "percent_of_their_mean": 29}, "zero-point_change_eV": -0.14, "rates": {"100 °C": {"prefactor_THz": 490.0, "log10_of_the_rate_per_second": {"r²SCAN": 4.9, "HSE06": 3.7, "DD-PBE0": 3.6, "HISS": 1.6, "HSE06, relaxed": 3.5}, "range_in_decades": 3.3, "H's_rate_over_D's": 5.0}, "250 °C": {"prefactor_THz": 120.0, "log10_of_the_rate_per_second": {"r²SCAN": 7.1, "HSE06": 6.2, "DD-PBE0": 6.2, "HISS": 4.7, "HSE06, relaxed": 6.1}, "range_in_decades": 2.3, "H's_rate_over_D's": 3.0}, "400 °C": {"prefactor_THz": 60.0, "log10_of_the_rate_per_second": {"r²SCAN": 8.3, "HSE06": 7.7, "DD-PBE0": 7.6, "HISS": 6.5, "HSE06, relaxed": 7.6}, "range_in_decades": 1.8, "H's_rate_over_D's": 2.4}}}, {"hop": "the proton moves to another O", "saddles_on_the_way": 2, "at_the_highest": "a rearrangement on the way", "H_moves_Å": [3.5], "film's_change": {"furthest_move": "O by 0.99 Å", "move_over_0.5_Å": "2 O and 1 In", "bonds_broken": "1 In–O", "bonds_made": "3 In–O"}, "saddle": {"its_unstable_mode_moves_most": "H", "hydrogen": [{"nearest_O_Å": 0.972, "next_O_Å": 2.12, "between_those_O_Å": 2.66, "nearest_O's_metals": "In at 2.13 Å (5 O), In at 2.15 Å (5 O)", "Bader_charge_e": 0.54}], "atoms_within_3.5_Å_of_the_moving_H_xyz": "H 0.00 0.00 0.00; O -0.36 0.19 -0.88; O -0.44 -1.96 0.68; In -2.09 -0.84 -0.14; In 1.10 1.73 -1.16; In 1.57 -1.85 0.19; O 2.48 0.18 -0.43; O 1.23 0.99 2.20; O -0.17 2.70 0.52; O -2.17 -0.19 1.87; In -1.22 1.72 2.11", "imaginary_wavenumber_cm⁻¹": 74}, "end": {"hydrogen_is": "a hydroxyl", "hydrogen": [{"nearest_O_Å": 1.019, "next_O_Å": 1.55, "between_those_O_Å": 2.57, "nearest_O's_metals": "Zn at 2.06 Å (4 O), In at 2.16 Å (5 O), In at 2.32 Å (6 O)", "Bader_charge_e": 0.61}]}, "end_over_the_start_eV": {"r²SCAN": 0.28, "HSE06": 0.33, "DD-PBE0": 0.33, "HISS": 0.4, "HSE06, relaxed": 0.34}, "barrier_eV": {"r²SCAN": 0.88, "HSE06": 0.88, "DD-PBE0": 0.88, "HISS": 0.88, "HSE06, relaxed": 0.89}, "barrier's_range_across_methods": {"eV": 0.01, "percent_of_their_mean": 2}, "zero-point_change_eV": 0.01, "rates": {"100 °C": {"prefactor_THz": 2.0, "log10_of_the_rate_per_second": {"r²SCAN": 0.4, "HSE06": 0.5, "DD-PBE0": 0.4, "HISS": 0.4, "HSE06, relaxed": 0.3}, "range_in_decades": 0.2, "H's_rate_over_D's": 0.9}, "250 °C": {"prefactor_THz": 2.3, "log10_of_the_rate_per_second": {"r²SCAN": 3.8, "HSE06": 3.9, "DD-PBE0": 3.9, "HISS": 3.8, "HSE06, relaxed": 3.8}, "range_in_decades": 0.1, "H's_rate_over_D's": 1.0}, "400 °C": {"prefactor_THz": 2.4, "log10_of_the_rate_per_second": {"r²SCAN": 5.8, "HSE06": 5.8, "DD-PBE0": 5.8, "HISS": 5.8, "HSE06, relaxed": 5.7}, "range_in_decades": 0.1, "H's_rate_over_D's": 1.0}}}]}, {"charge": "−1", "start": {"hydrogen_is": "H on metal", "hydrogen": [{"nearest_O_Å": 2.603, "its_metals": "In at 1.94 Å (5 O), In at 1.99 Å (5 O)", "Bader_charge_e": -0.48}]}, "search": "43 relaxations at neighbouring places, 16 NEBs and 27 saddles", "ionising": "It can give electrons to the conduction band, as it becomes a hydroxyl. In r²SCAN the lowest such way found has its top 0.76 eV over the start. That is only an upper bound, and has no rate, since the band lies well over its true edge at this k-point.", "hops": [{"hop": "H moves among the metals", "saddles_on_the_way": 2, "H_moves_Å": [1.82], "film's_change": {"furthest_move": "O by 0.85 Å", "move_over_0.5_Å": "1 O", "bonds_broken": "3 In–O", "bonds_made": "1 In–O"}, "saddle": {"its_unstable_mode_moves_most": "H", "hydrogen": [{"nearest_O_Å": 2.43, "its_metals": "In at 1.86 Å (5 O)", "Bader_charge_e": -0.46}], "atoms_within_3.5_Å_of_the_moving_H_xyz": "H 0.00 0.00 0.00; In -0.56 -0.91 1.52; O -1.23 1.57 -1.39; O 1.24 0.21 2.12; In -1.15 2.18 0.65; O -2.24 -1.36 0.16; O 2.20 0.07 -1.46; In 0.31 0.75 -2.52; In 2.73 -0.32 0.65; O -1.76 0.68 2.29; O 0.07 -1.22 -2.81; In -1.29 -2.39 -1.77; In -3.08 0.20 -1.03; O 0.02 -3.09 1.35", "imaginary_wavenumber_cm⁻¹": 253}, "end": {"hydrogen_is": "H on metal", "hydrogen": [{"nearest_O_Å": 2.305, "its_metals": "In at 1.86 Å (5 O), In at 2.07 Å (5 O)", "Bader_charge_e": -0.45}]}, "end_over_the_start_eV": {"r²SCAN": 0.11, "HSE06": 0.09, "DD-PBE0": 0.09, "HISS": 0.11, "HSE06, relaxed": 0.08}, "barrier_eV": {"r²SCAN": 0.26, "HSE06": 0.29, "DD-PBE0": 0.29, "HISS": 0.39, "HSE06, relaxed": 0.31}, "barrier's_range_across_methods": {"eV": 0.13, "percent_of_their_mean": 41}, "repeats": [{"method": "Exact exchange with RPA correlation in our DFT code, on r²SCAN's orbitals, with a screening cutoff of 200 eV and at the same k-point and structures. The program warns of so coarse a mesh, but in one InGaZnO₄ cell a 2×2×2 one moved a level and two barriers by under 0.01 eV (about 1% of a barrier).", "barrier_eV": 0.28}], "zero-point_change_eV": -0.07, "other_saddles_that_slow_it": [{"over_r²SCAN's_highest_eV": {"r²SCAN": -0.14, "HSE06": -0.11, "DD-PBE0": -0.11, "HISS": -0.1}, "imaginary_wavenumber_cm⁻¹": 54, "zero-point_change_eV": -0.06, "prefactor_THz": {"100 °C": 930.0, "250 °C": 770.0, "400 °C": 720.0}}], "rates": {"100 °C": {"prefactor_THz": 2400.0, "log10_of_the_rate_per_second": {"r²SCAN": 11.9, "HSE06": 11.4, "DD-PBE0": 11.4, "HISS": 10.1, "HSE06, relaxed": 11.2}, "range_in_decades": 1.8, "H's_rate_over_D's": 1.3}, "250 °C": {"prefactor_THz": 2000.0, "log10_of_the_rate_per_second": {"r²SCAN": 12.8, "HSE06": 12.4, "DD-PBE0": 12.4, "HISS": 11.5, "HSE06, relaxed": 12.2}, "range_in_decades": 1.3, "H's_rate_over_D's": 1.2}, "400 °C": {"prefactor_THz": 1900.0, "log10_of_the_rate_per_second": {"HSE06": 12.9, "DD-PBE0": 13.0, "HISS": 12.2, "HSE06, relaxed": 12.8}, "range_in_decades": 0.8, "H's_rate_over_D's": 1.2}}, "notes": ["No rate is given where the highest saddle counted, with its zero-point energy, is under 2kT, or where it would pass kT/h, as the theory then fails.", "Its prefactor is unusually large, as the modes are much softer at the saddle. The harmonic rate may be too high.", "Its rates, and H's over D's (in r²SCAN), count the other saddle given too, while the barrier and the prefactor beside them are those of r²SCAN's highest alone. A height over it is from single points at both saddles, as the search left them, with spin tested only at a narrow gap. Relaxed HSE06 takes HSE06's."]}]}], "note_on_the_runs": "A run of rough relaxations has up to four, with the time of all and the steps of the longest.", "run_times": ["rough r²SCAN relaxations of a search, in our DFT code, 16 runs (175 atoms): 63 to 610 s each on 8 vCPUs (AMD EPYC).", "rough r²SCAN bands, with their saddles and descents, in our DFT code, 41 runs (175 atoms): 200 to 2,593 s each on 8 vCPUs (AMD EPYC, Intel Xeon).", "r²SCAN saddle search and single point, in our DFT code, 5 runs (175 atoms): 217 to 435 s each on 8 vCPUs (AMD EPYC).", "single points in HSE06, DD-PBE0, HISS, with the search for lower states, in our DFT code, 8 runs (175 atoms): 38 to 58 s each on one H200.", "HSE06 saddle search and single point, in our DFT code, 4 runs (175 atoms): 28 to 39 s each on one H200.", "r²SCAN relaxation and single point, in our DFT code, 4 runs (175 atoms): 168 to 276 s each on 8 vCPUs (AMD EPYC).", "HSE06 relaxation and single point, in our DFT code, 4 runs (175 atoms): 20 to 22 s each on one H200.", "the whole cell's rough r²SCAN force constants, by finite differences, in our DFT code, 6 runs (175 atoms): 176 to 213 s each on one H200.", "single point with r²SCAN, then the RPA, in our DFT code, 4 runs (175 atoms): 99 to 107 s each on one H200.", "the whole cell's rough r²SCAN force constants, by finite differences, in our DFT code (175 atoms): 248 s on one H100.", "single points in r²SCAN, HSE06, DD-PBE0, HISS, with the search for lower states, in our DFT code, 2 runs (175 atoms): 49 to 50 s each on one H100."]}